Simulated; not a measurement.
{"formula": "Sr2LuReO6", "space_group": "P-1", "property": "magnetic ground state among collinear orders", "method": {"name": "r²SCAN", "program": "dft", "known_error": "On oxides and halides that come out as metals without a U in our tests, it told rightly whether a magnet has a net moment or is an antiferromagnet in 25 of 44, and gave moments to 32 of 38 that have no magnetic order. Its competing phases and elements may have used any of our builds. Put on one zero, their energies agreed within 0.13 meV per atom in nine of ten, but about one magnetic run in fifty ended in another state."}, "notes": ["The moments are spins alone, and a site's is that within a sphere whose radius is about 0.4 of its atom's shortest bond. That holds only a third to three quarters of a 4d or 5d ion's spin.", "A label such as O2 counts that element's sites, in the structure's order.", "The values with spin–orbit coupling rest on a further run, with no atom moved and the spins started along c. All the others leave it out.", "Without a U, r²SCAN can turn an insulating oxide or halide with moments into a metal.", "The magnetic orders were compared without spin–orbit coupling, which is strong on Re, and can change which is lowest.", "r²SCAN can give a metal moments that are too large, or that the real one lacks, and can choose the wrong order."], "caution": "Some of these results are doubtful; see the notes after them.", "structure": {"cell": {"a": 5.687, "b": 5.7, "c": 5.768, "alpha": 119.01, "beta": 119.53, "gamma": 90.16}, "sites": [["Sr", "2i", 0.2526, 0.7417, 0.4979], ["Lu", "1a", 0, 0, 0], ["Re", "1e", 0.5, 0.5, 0], ["O", "2i", 0.2114, 0.6827, 0.999], ["O", "2i", 0.2824, 0.2833, 0.5187], ["O", "2i", 0.2976, 0.1946, 0.9615]], "relaxed_in": "r²SCAN", "starting_structure": "a calculated one, made by putting other elements into a structure from the Materials Project or the Crystallography Open Database and relaxing it with the learned potential PET-OMat"}, "values": {"magnetic_order": "antiferromagnetic", "kind_of_order_is_decided_in_this_method": true, "net_moment_μB_per_formula_unit": 0.0, "site_moments_μB": {"Re": [0.86, -0.86], "O2": [0.06, -0.06], "O1": [0.03, -0.03]}, "with_spin_orbit": {"sizes_of_spin_moments_μB": {"Re": 0.83}}, "without_it_on_the_same_k_points": {"sizes_of_spin_moments_μB": {"Re": 0.86}}, "list_of_orders": [{"order": "spins opposed in 1/4 of the Re–Re pairs at 5.73 Å, 1/3 at 5.76 Å and half at 5.83 Å", "energy_meV_per_magnetic_atom": -5.9}, {"order": "the ground state's order (spins opposed in half of the Re–Re pairs at 5.73 Å, 2/3 at 5.76 Å and all at 5.83 Å)", "energy_meV_per_magnetic_atom": -2.5}, {"order": "spins opposed in half of the Re–Re pairs at 5.73 Å, 2/3 at 5.76 Å and half at 5.83 Å", "energy_meV_per_magnetic_atom": -1.2}, {"order": "parallel spins", "energy_meV_per_magnetic_atom": 0}, {"order": "spins opposed in all of the Re–Re pairs at 5.73 Å, none at 5.76 Å and all at 5.83 Å", "energy_meV_per_magnetic_atom": 4.0}]}, "ground_state": {"method": "r²SCAN", "program": "dft", "energy_above_hull_meV_per_atom": 6}, "notes_on_the_results": {"notes": ["By their coarse meshes of k-points, the list's energies can be several meV off.", "The crystal's relaxation began in space group C2/m with 10 atoms in the primitive cell, and didn't keep that symmetry.", "Spins are parallel out to 5.69 Å, and opposed in all of the Re–Re pairs at 5.77 Å and in all at 5.81 Å. The spins form alternating (001) layers, 4.2 Å apart.", "This is the lowest state found from ten collinear starts. The list's distances and energies, per Re, are from rougher runs with fewer k-points, on the structure relaxed from parallel spins. With the two compared states relaxed and with the full k-points, this state lies 18.5 meV per Re below parallel spins. The order that is lowest in the list ends 12.7 meV per Re above this one. The list leaves out further states, from 0.0 up.", "This order ends lower than in the list, after a relaxation that strains the crystal by up to 1.7% and shifts atoms by up to 0.19 Å.", "Spin–orbit coupling takes the ground state's density of states at the Fermi level from 0.23 to 0.15 per eV per atom."]}}